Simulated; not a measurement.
{"formula": "BaZn2AlSi", "space_group": "Imm2", "property": "plasma frequency and Fermi velocity", "method": {"name": "r²SCAN", "program": "The DFT code and BoltzTraP2 26.3.1", "known_error": "In our tests on 28 metals, its plasma frequencies missed the measured ones by 13% in the median and were mostly too high, most of all in the magnets Fe and FeSn, at 1.7 and 2.6 times the measured."}, "notes": ["BoltzTraP2 interpolated the bands from 322 irreducible k-points. The sums over the Fermi surface are at 300 K, without spin–orbit coupling. The plasma frequency is Drude's, unscreened. All electrons are taken to have one mean free path λ, which isn't calculated. Correlations that make electrons heavier are left out."], "values": {"plasma_frequency_eV": 3.91, "rms_fermi_velocity_1e5_m_per_s": 6.73, "resistivity_times_mean_free_path_1e-16_ohm_m2": 23.8, "lowest_plasma_frequency_eV": 2.08, "highest_plasma_frequency_eV": 4.68, "resistivity_times_mean_free_path_along_best_axis_1e-16_ohm_m2": 16.6, "resistivity_times_mean_free_path_along_worst_axis_1e-16_ohm_m2": 59.6}, "structure": {"cell": {"a": 4.323, "b": 4.417, "c": 11.137}, "sites": [["Ba", "2a", 0, 0, 0], ["Zn", "2a", 0, 0, 0.3805], ["Zn", "2b", 0, 0.5, 0.7498], ["Al", "2b", 0, 0.5, 0.2502], ["Si", "2a", 0, 0, 0.6171]], "relaxed_in": "r²SCAN", "starting_structure": "a calculated one from the Alexandria database"}, "ground_state": {"method": "r²SCAN", "program": "dft", "energy_above_hull_meV_per_atom": 27, "magnetic_order": "none"}, "notes_on_the_results": {"notes": ["The plasma frequency is 4.68 eV along a, 4.41 along b and 2.08 along c, with a root mean square of 3.91. On their own k-mesh, these sums have 0.27 states per eV and atom at the Fermi level.", "The resistivity times λ is 16.6 × 10⁻¹⁶ Ω m² along a, 20.3 along b and 59.6 along c, with a harmonic mean of 23.8."]}, "run_times": {"this_property": ["r²SCAN single point with band energies, 3 runs (5 atoms, 400 k-points): from 21 s (bands at 152 k-points) to 29 s (bands at 320 k-points) on 4 vCPUs (AMD EPYC), summing to 79 s.", "BoltzTraP2, band interpolation and Boltzmann transport, 2 runs (5 atoms, 3 bands): 9 s (152 irreducible k-points) and 11 s (322 irreducible k-points) on 4 vCPUs (AMD EPYC).", "Together these used 6.6 vCPU-minutes."]}}